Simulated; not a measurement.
{"series": "A metal's adatom takes a ligand from the terrace and desorbs (the element that it takes: Cl; the atoms of that element that it already has: 2; its other ligands, which are O atoms: 0; the atoms of that element on the cell's terrace: 6)", "what_changes": "the metal and its face", "about": "These values are gathered from the members' own records, and the series may have further members that aren't given here. A pair of members is compared in the methods that have both. The methods disagree on it if two put it in opposite orders, each by more than any stated margin, and it's otherwise too close to tell if one is within that margin. Signs are counted likewise. A percentage is null where the mean size is within the margin. Agreement between methods doesn't show that they're right.", "quantities": [{"quantity": "the barrier to the ligand's uptake, from the lowest earlier minimum, in eV"}, {"quantity": "the reaction energy of the ligand's uptake, to the lowest adsorbed product found, in eV", "methods_and_checks": [{"for": ["Al on Al(111)", "Al on NiAl(110)", "Al on RuAl(110)", "Au on Au(111)", "Ir on Ir(111)", "Mo on Mo(110)", "Nb on Nb(110)", "Pt on Pt(111)", "Re on Re(0001)", "Ru on Ru(0001)", "Ru on Ru(10-10)", "Ru on RuAl(110)", "Ta on Ta(110)"], "about": "Plane-wave PAW DFT on slabs in the DFT code, with no zero-point terms. A learned potential proposed the structures, r²SCAN+rVV10 converged them, and any other method is a single point on those. This sort of step hasn't been checked against measurements. In a related check of 14 measured bonds of H, O, Cl and I atoms to metals, r²SCAN+rVV10 overbound by a mean 12% (28% in the four with a halogen), where RPBE erred by 5%. RPBE has no dispersion term, so can put a state that dispersion binds, as it does a large adsorbed molecule, far too high. The methods' agreement is therefore also counted without it."}, {"for": ["Co on Co(0001)", "Rh on Rh(111)", "Ti on Ti(0001)"], "about": "Plane-wave PAW DFT on slabs in the DFT code, with no zero-point terms. A learned potential proposed the structures, r²SCAN+rVV10 converged them, and any other method is a single point on those. This sort of step hasn't been checked against measurements. In a related check of 14 measured bonds of H, O, Cl and I atoms to metals, r²SCAN+rVV10 overbound by a mean 12% (28% in the four with a halogen), where RPBE erred by 5%. The methods' agreement is therefore also counted without them."}]}, {"quantity": "the desorption energy of the lowest adsorbed product found, in eV", "methods_and_checks": [{"for": ["Al on Al(111)", "Al on NiAl(110)", "Al on RuAl(110)", "Au on Au(111)", "Ir on Ir(111)", "Mo on Mo(110)", "Nb on Nb(110)", "Pt on Pt(111)", "Re on Re(0001)", "Ru on Ru(0001)", "Ru on Ru(10-10)", "Ru on RuAl(110)", "Ta on Ta(110)"], "about": "Plane-wave PAW DFT on slabs in the DFT code, with no zero-point terms. A learned potential proposed the structures, r²SCAN+rVV10 converged them, and any other method is a single point on those. This sort of step hasn't been checked against measurements. In a related check of 14 measured bonds of H, O, Cl and I atoms to metals, r²SCAN+rVV10 overbound by a mean 12% (28% in the four with a halogen), where RPBE erred by 5%. RPBE has no dispersion term, so can put a state that dispersion binds, as it does a large adsorbed molecule, far too high. The methods' agreement is therefore also counted without it."}, {"for": ["Co on Co(0001)", "Rh on Rh(111)", "Ti on Ti(0001)"], "about": "Plane-wave PAW DFT on slabs in the DFT code, with no zero-point terms. A learned potential proposed the structures, r²SCAN+rVV10 converged them, and any other method is a single point on those. This sort of step hasn't been checked against measurements. In a related check of 14 measured bonds of H, O, Cl and I atoms to metals, r²SCAN+rVV10 overbound by a mean 12% (28% in the four with a halogen), where RPBE erred by 5%. The methods' agreement is therefore also counted without them."}]}, {"quantity": "the reaction energy, to the product in the gas, in eV", "methods_and_checks": [{"for": ["Al on Al(111)", "Al on NiAl(110)", "Al on RuAl(110)", "Au on Au(111)", "Ir on Ir(111)", "Mo on Mo(110)", "Nb on Nb(110)", "Pt on Pt(111)", "Re on Re(0001)", "Ru on Ru(0001)", "Ru on Ru(10-10)", "Ru on RuAl(110)", "Ta on Ta(110)"], "about": "Plane-wave PAW DFT on slabs in the DFT code, with no zero-point terms. A learned potential proposed the structures, r²SCAN+rVV10 converged them, and any other method is a single point on those. This sort of step hasn't been checked against measurements. In a related check of 14 measured bonds of H, O, Cl and I atoms to metals, r²SCAN+rVV10 overbound by a mean 12% (28% in the four with a halogen), where RPBE erred by 5%. RPBE has no dispersion term, so can put a state that dispersion binds, as it does a large adsorbed molecule, far too high. The methods' agreement is therefore also counted without it."}, {"for": ["Co on Co(0001)", "Rh on Rh(111)", "Ti on Ti(0001)"], "about": "Plane-wave PAW DFT on slabs in the DFT code, with no zero-point terms. A learned potential proposed the structures, r²SCAN+rVV10 converged them, and any other method is a single point on those. This sort of step hasn't been checked against measurements. In a related check of 14 measured bonds of H, O, Cl and I atoms to metals, r²SCAN+rVV10 overbound by a mean 12% (28% in the four with a halogen), where RPBE erred by 5%. The methods' agreement is therefore also counted without them."}], "agreement": {"margin": 0.03, "all methods but RPBE": {"on_each_pair's_order": {"agree": 115, "disagree": 4, "too_close_to_tell": 1}}, "all methods": {"on_each_pair's_order": {"agree": 107, "disagree": 11, "too_close_to_tell": 2}}, "rev-vdW-DF2 against r²SCAN+rVV10": {"on_each_pair's_order": {"agree": 115, "disagree": 4, "too_close_to_tell": 1}, "mean_difference": -0.235, "mean_absolute_difference_as_percent_of_the_mean_size": 7.0}, "RPBE against r²SCAN+rVV10": {"on_each_pair's_order": {"agree": 109, "disagree": 9, "too_close_to_tell": 2}, "mean_difference": -2.2, "mean_absolute_difference_as_percent_of_the_mean_size": 55.0}}}]}